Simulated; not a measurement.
{"formula": "TcO2", "space_group": "P2_1/c", "property": "orbital make-up of the electronic states", "method": {"name": "r²SCAN, with Löwdin's projections of the states", "program": "our DFT code", "known_error": "In our tests on 61 crystals, our DFT code and VASP agreed within 0.05 eV on a centre and 1 point on a share nine times in ten, but another choice of orbitals often changes a share by 10 to 60% of itself, and typically moves a centre by 0.1 eV, or by 0.3 for an early metal's d and 0.7 for a metal's p."}, "notes": ["Our DFT code projects the states on free atoms' orbitals, made orthogonal by Löwdin's method, and our own script averages over energy, so counts and shares are approximate.", "A shell's centre is the mean energy of the middle 80% of its filled states, over all its element's atoms, and its marks are the means around their 10% and 90% points. Its count includes its share of the bonds, so a formally empty shell has one too.", "What a shell has below the lowest energy that is counted, as in the 2s bands of N, O and F, is left out, so its count can be short.", "Energies are from the valence-band top, and states are counted down to −12 eV. A shell may have gaps between its marks, so its centre is a mean and needn't be a level. Weight in a distant band can pull a mark far out, and the centre too.", "The shares of the highest filled and the lowest empty state are means over any states that are degenerate with them. Those within 0.3 eV can differ, since a flatter band nearby can outweigh that state.", "The rest of the states lies in shells that aren't named, such as most elements' outer s, or in no orbital, as between the atoms. Most metals' empty p shells aren't projected on, so their neighbours' counts and shares take in part of that weight.", "The remaining notes are on the crystal's structure and ground state.", "r²SCAN can choose the wrong magnetic order, or give one to a crystal that really has none."], "caution": "The crystal's structure or ground state is in some doubt; see the notes after the results.", "values": {"filled_shells": {"Tc 4d": {"electrons_per_atom": 4.8, "centre_eV": -4.19, "lower_mark_eV": -7.9, "upper_mark_eV": -0.8}, "O 2p": {"electrons_per_atom": 4.9, "centre_eV": -5.2, "lower_mark_eV": -7.8, "upper_mark_eV": -2.3}}, "shares_within_0.3_eV_of_the_valence_band_top_percent": {"Tc 4d": 61, "O 2p": 38, "the rest": 2}, "shares_within_0.3_eV_of_the_conduction_band_bottom_percent": {"Tc 4d": 86, "O 2p": 13, "the rest": 2}, "shares_of_the_highest_filled_state_percent": {"Tc 4d": 64, "O 2p": 35, "the rest": 1}, "shares_of_the_lowest_empty_state_percent": {"Tc 4d": 88, "O 2p": 10, "the rest": 1}}, "structure": {"cell": {"a": 5.508, "b": 4.804, "c": 5.533, "beta": 117.84}, "sites": [["Tc", "4e", 0.2375, 0.0079, 0.2208], ["O", "4e", 0.1139, 0.7015, 0.3791], ["O", "4e", 0.3938, 0.1839, 0.5944]], "relaxed_in": "r²SCAN", "starting_structure": "a calculated one from the Materials Project"}, "ground_state": {"method": "r²SCAN", "program": "our DFT code", "energy_above_hull_meV_per_atom": 0, "magnetic_order": "antiferromagnetic"}, "notes_on_the_results": {"notes": ["The remaining notes are on the crystal's structure and ground state.", "Without a U, the gap in r²SCAN of a compound with moments on an open d shell can be several times too narrow."]}, "run_times": {"this_property": ["Our DFT code, r²SCAN single point with density of states (24 atoms, 108 k-points, 720-point k-mesh for the density of states, spin-polarised): 2.0 min on 16 vCPUs (AMD EPYC)."]}}